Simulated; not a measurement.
{"formula": "Ba2LaCu5S6", "space_group": "C2/m", "property": "band gap under pressure", "method": {"name": "r²SCAN, from cells of slightly less and more volume with the shape and atoms relaxed, at 0 K", "program": "dft", "known_error": "In our tests of r²SCAN on nine mostly stiff crystals without moments, the gap's dE/d ln V was on average 1.0 eV from the measured one and its dE/dP 7 meV per GPa, though a soft crystal's error per GPa can be many times that."}, "notes": ["The remaining notes are on the crystal's structure and ground state.", "r²SCAN puts Cu's and Ag's filled d levels too high, so such a compound's gap is typically 0.6 to 1.1 eV too narrow, and can close."], "structure": {"cell": {"a": 13.824, "b": 4.088, "c": 10.349, "beta": 91.73}, "sites": [["Ba", "4i", 0.2619, 0, 0.7644], ["La", "2a", 0, 0, 0], ["Cu", "2d", 0, 0.5, 0.5], ["Cu", "4i", 0.1121, 0, 0.4749], ["Cu", "4i", 0.4667, 0, 0.252], ["S", "4i", 0.0612, 0, 0.2641], ["S", "4i", 0.3498, 0, 0.4286], ["S", "4i", 0.3637, 0, 0.0679]], "relaxed_in": "r²SCAN", "starting_structure": "a guess, made by putting other elements into another crystal's structure, and relaxing or resizing it with learned potentials"}, "values": {"gap_slope_with_pressure_meV_per_GPa": -28.5, "gap_slope_with_log_volume_eV": 1.6, "least_direct_gap_slope_with_log_volume_eV": 1.16, "hydrostatic_bulk_modulus_GPa": 56.3}, "ground_state": {"method": "r²SCAN", "program": "dft", "energy_above_hull_meV_per_atom": 5, "band_gap_eV": 1.12, "magnetic_order": "none"}, "notes_on_the_results": {"notes": ["With 2% less and more volume (steps of 0.02 in ln V), and the shape and atoms relaxed, the pressure changes by +1.18 and −1.07 GPa, which is a bulk modulus of 56.3 GPa. Each 1% of volume changes a by 0.48%, b by 0.21% and c by 0.31%, and the angles too.", "The r²SCAN gap changes by −32 meV when squeezed and by +32 meV when stretched, so dE/d ln V is 1.60 eV and dE/dP is −28.5 meV per GPa.", "The least direct gap changes by −23 meV when squeezed and by +24 meV when stretched, so its dE/d ln V is 1.16 eV and its dE/dP is −20.6 meV per GPa."]}, "run_times": {"this_property": ["r²SCAN relaxation in a fixed cell, 9 runs (14 atoms, 144 k-points): from 13 s (2 steps) to 25 s (4 steps) on 16 vCPUs (AMD EPYC), summing to 2.8 min.", "r²SCAN single point with band energies, 3 runs (14 atoms, 40 k-points, bands at 39 k-points): 19 to 20 s each on 4 vCPUs (AMD EPYC), summing to 59 s.", "Together these used 48 vCPU-minutes."]}}